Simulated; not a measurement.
{"formula": "BaAsSe3", "space_group": "P2_1/c", "property": "band gap", "method": {"name": "HSE06, without phonons or spin–orbit coupling, but for the values that name the coupling", "program": "dft", "known_error": "In our tests on 150 semiconductors to which it gave 1 to 4 eV, HSE06 missed the measured gap by 0.3 eV on average, and was up to about 1 eV too narrow in ionic ones."}, "notes": ["HSE06's band edges were sought on its k-mesh, at points where the ground state's bands lie at or near their edges, and where its own levels pointed to a narrower gap. So a place that symmetry doesn't fix is usually taken from those bands, and is only rough.", "Coordinates of k are in the reciprocal axes of the conventional cell."], "values": {"band_gap_eV": 2.42, "gap_type": "indirect", "valence_top_at": "near k = (0.43, 0, −0.37)", "conduction_bottom_at": "near k = (0, 0.18, 0)", "least_direct_gap_eV": 2.55, "least_direct_gap_at": "near k = (0, 0.24, 0)", "band_gap_with_spin_orbit_eV": 2.4}, "structure": {"cell": {"a": 7.187, "b": 8.158, "c": 12.392, "beta": 124.15}, "sites": [["Ba", "4e", 0.207, 0.1025, 0.2495], ["As", "4e", 0.1257, 0.614, 0.067], ["Se", "4e", 0.1269, 0.1938, 0.9536], ["Se", "4e", 0.2936, 0.7083, 0.965], ["Se", "4e", 0.3602, 0.5047, 0.2722]], "relaxed_in": "r²SCAN+rVV10", "starting_structure": "a calculated one from the Alexandria database"}, "ground_state": {"method": "r²SCAN+rVV10", "program": "dft", "energy_above_hull_meV_per_atom": 11, "band_gap_eV": 1.84, "magnetic_order": "none"}, "notes_on_the_results": {"notes": ["The gap with spin–orbit coupling is HSE06's, less the 0.02 eV that the coupling takes from the gap in r²SCAN on this structure."]}, "run_times": {"this_property": ["HSE06 single point with band energies (20 atoms, 24 k-points, bands at 7 k-points): 40 s on 32 vCPUs (AMD EPYC).", "r²SCAN single point (20 atoms, 24 k-points): 21 s on 4 vCPUs (AMD EPYC).", "r²SCAN single point (20 atoms, 72 k-points): 15 s on 16 vCPUs (AMD EPYC).", "r²SCAN single point with band energies, 3 runs (20 atoms, 24 k-points): from 18 s (bands at 54 k-points) to 21 s (bands at 36 k-points) on 16 vCPUs (AMD EPYC), summing to 59 s.", "r²SCAN+SOC single point with band energies (20 atoms, 24 k-points, with a search for the band edges over many further k-points): 37 s on 16 vCPUs (AMD EPYC).", "Together these used 52 vCPU-minutes.", "Of these, the runs added for a study of the band edges with spin–orbit coupling (methods run: r²SCAN, r²SCAN+SOC) used 31 vCPU-minutes.", "A calculation may also rest on runs that weren't added for it."]}}